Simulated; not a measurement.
{"formula": "Y11Pd4Zn9", "space_group": "Cmmm", "property": "electric field gradients and quadrupole couplings", "method": {"name": "r²SCAN", "program": "our DFT code", "known_error": "In our tests on 74 crystals, 83 quadrupole couplings of various elements lay typically 10% from the measured ones, and within 25% four times in five, though small ones can be far off."}, "notes": ["The gradients are for atoms at rest. Vzz is the tensor's principal value of largest size. A coupling is the size of eQVzz/h, for the isotope's tabulated quadrupole moment Q (Stone, IAEA, INDC(NDS)-0833, 2021). A site's number counts its element's sites in the structure's order.", "The gradient at Pd is what is left of large parts that cancel. In our repeats of gradients over 0.3 × 10²¹ V/m² that passed our other checks, our DFT code's and VASP's sizes differed by over a quarter at 3 of 36 sites of Pd and 12 of 55 of Pt."], "caution": "Some of these results are doubtful; see the notes after them.", "values": {"sites": {"Y1": {"Vzz_1e21_V_per_m2": 3.46, "asymmetry": 0.24}, "Y2": {"Vzz_1e21_V_per_m2": 2.25, "asymmetry": 0.71}, "Y3": {"Vzz_1e21_V_per_m2": 3.5, "asymmetry": 0.11}, "Y4": {"Vzz_1e21_V_per_m2": 2.95, "asymmetry": 0.38}, "Y5": {"Vzz_1e21_V_per_m2": 2.78, "asymmetry": 0.25}, "Pd": {"Vzz_1e21_V_per_m2": 10.4, "asymmetry": 0.1, "isotope": "105Pd", "quadrupole_coupling_size_MHz": 167, "highest_NQR_line_MHz": 49.9}, "Zn1": {"Vzz_1e21_V_per_m2": 7.29, "asymmetry": 0.01, "Vzz_axis": "along c", "isotope": "67Zn", "quadrupole_coupling_size_MHz": 21.5, "highest_NQR_line_MHz": 6.45}, "Zn2": {"Vzz_1e21_V_per_m2": 1.28, "asymmetry": 0.83, "Vzz_axis": "along c", "isotope": "67Zn", "quadrupole_coupling_size_MHz": 3.78, "highest_NQR_line_MHz": 1.03}, "Zn3": {"Vzz_1e21_V_per_m2": -0.5, "asymmetry": 0.08, "Vzz_axis": "at 81° to its shortest bond (to Y)", "isotope": "67Zn", "quadrupole_coupling_size_MHz": 1.48, "highest_NQR_line_MHz": 0.445}}}, "structure": {"cell": {"a": 13.925, "b": 20.834, "c": 3.627}, "sites": [["Y", "2a", 0, 0, 0], ["Y", "4g", 0.2739, 0, 0], ["Y", "4i", 0, 0.1699, 0], ["Y", "4i", 0, 0.3611, 0], ["Y", "8p", 0.2423, 0.1706, 0], ["Pd", "8q", 0.147, 0.4064, 0.5], ["Zn", "2c", 0.5, 0, 0.5], ["Zn", "8q", 0.1068, 0.2627, 0.5], ["Zn", "8q", 0.1323, 0.0779, 0.5]], "relaxed_in": "r²SCAN", "starting_structure": "a guess, made by putting other elements into a known structure and scaling its cell"}, "ground_state": {"method": "r²SCAN", "program": "our DFT code", "energy_above_hull_meV_per_atom": 36, "magnetic_order": "none"}, "notes_on_the_results": {"notes": ["At Zn3, a coarser mesh of k-points changes the gradient by 14%.", "At Y1, Y2, Y3, Y4, Y5 and Pd, a coarser mesh of k-points may change the gradient by up to a quarter, or by 0.04 × 10²¹ V/m² where it is small.", "Where the asymmetry is near 1, Vzz's sign and axis say little."]}, "run_times": {"this_property": ["Our DFT code, r²SCAN single point with electric field gradients, 2 runs (24 atoms): 32 s (168 k-points) and 81 s (360 k-points) on 16 vCPUs (Intel Xeon)."]}}